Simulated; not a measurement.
{"formula": "CsCr2ThO8", "space_group": "P-1", "property": "effective masses", "method": {"name": "r²SCAN+U without spin–orbit coupling or phonons, as the bare bands' conductivity masses, averaged over each edge's carriers at 300 K", "program": "The DFT code and BoltzTraP2 26.3.1"}, "notes": ["A carrier's mass is the harmonic mean over directions.", "The distance to the next band is the least at one k-point, among the states within 0.1 eV of the edge.", "The moments are held in their order, which a real crystal may have lost at 300 K. Another order, even of nearly the same energy, can halve or double a heavy mass.", "Values are capped at 50 mₑ. A heavier mass is only rough, and the interpolation's noise can make it far too light.", "These masses can depend strongly on the U, and with the same U two codes differed by a quarter in one of our tests. Real carriers in such a crystal may hop as small polarons, which are left out.", "In reality an actinide's 5f bands are much changed by spin–orbit coupling and by correlation, which are left out, so the figures for any edge that is made of them are only a rough guide.", "The remaining notes are on the crystal's structure and ground state.", "r²SCAN+U can choose the wrong magnetic order, or give one to a crystal that really has none.", "With a U, an order of the d orbitals can distort a crystal far more than it really does."], "caution": "Some of these results are doubtful; see the notes after them.", "structure": {"cell": {"a": 5.894, "b": 10.138, "c": 10.21, "alpha": 119.44, "beta": 106.72, "gamma": 90.44}, "sites": [["Cs", "1a", 0, 0, 0], ["Cs", "1e", 0.5, 0.5, 0], ["Cr", "2i", 0.1233, 0.4608, 0.2523], ["Cr", "2i", 0.3655, 0.0334, 0.7327], ["Th", "2i", 0.2561, 0.265, 0.5031], ["O", "2i", 0.0395, 0.3576, 0.0617], ["O", "2i", 0.0646, 0.4209, 0.6681], ["O", "2i", 0.0992, 0.9264, 0.6675], ["O", "2i", 0.1626, 0.3364, 0.3261], ["O", "2i", 0.3375, 0.1569, 0.6697], ["O", "2i", 0.4067, 0.571, 0.3275], ["O", "2i", 0.4409, 0.0777, 0.3345], ["O", "2i", 0.4628, 0.1259, 0.9226]], "relaxed_in": "r²SCAN+U (U = 1 eV on Cr)", "starting_structure": "a calculated one from the Alexandria database"}, "values": {"electron_mass_mₑ": 3.3, "electron_masses_by_direction_mₑ": {"along a": 1.6, "at 19° from c": 4.8, "at 9° from the normal to the ac plane": 12}, "electron_density_of_states_mass_mₑ": 2.7, "effective_density_of_conduction_states_at_300_K_per_cm3": 1.1e+20, "distance_to_the_next_conduction_band_of_its_spin_eV": 0.02, "hole_mass_mₑ": 37, "hole_masses_by_direction_mₑ": {"at 13° from the normal to the bc plane": 18, "at 8° from c": 39, "normal to the ac plane": "over 50"}, "hole_density_of_states_mass_mₑ": 9.9, "effective_density_of_valence_states_at_300_K_per_cm3": 7.9e+20, "distance_to_the_next_valence_band_of_its_spin_eV": 0.01}, "ground_state": {"method": "r²SCAN+U", "program": "dft", "energy_above_hull_meV_per_atom": 82, "magnetic_order": "antiferromagnetic"}, "notes_on_the_results": {"notes": ["Holes: 17.9 mₑ at 13° from the normal to the bc plane, 39.0 at 8° from c and over 18000 normal to the ac plane, with a harmonic mean of 36.8. Their density-of-states mass, with all bands and valleys, is 9.93 mₑ. At the edge's own wavevector, the next band of its spin lies 0.07 eV lower. Among the states within 0.1 eV of the edge, that vertical distance falls to about 0.01 eV.", "The gap of these bands, 0.50 eV, is well under HSE06's, 1.97, but HSE06 can overstate the gaps of such compounds, so either may be the nearer.", "The real crystal may be a metal, without these band edges.", "The magnetic cell is twice as large as the crystal's primitive cell. That folds the bands, so the next band can be the same one, brought from another wavevector.", "The remaining notes are on the crystal's structure and ground state.", "The crystal's relaxation began in space group P-3m1 with 12 atoms in the primitive cell, and didn't keep that symmetry.", "Against the structure on which the magnetic orders were first compared, the lowest one's relaxation shifts atoms by up to 0.17 Å.", "In our tests on oxides of tetravalent or pentavalent Cr, so narrow a gap in r²SCAN with a U was typically a quarter of HSE06's. So it may be several times too narrow, though the only one that we could set against measurement was too wide."], "on_the_method": {"known_error": "We have no test on magnets or on bands as narrow as its electrons' and holes', whose masses depend strongly on the functional and the U, and whose real carriers often hop as small polarons."}}, "run_times": {"this_property": ["r²SCAN+U single point with band energies, 5 runs (48 atoms, 128 k-points, spin-polarised): from 8.4 min (bands at 30 k-points) to 34 min (bands at 320 k-points) on 16 vCPUs (Intel Xeon), summing to 1.8 h.", "BoltzTraP2, band interpolation and Boltzmann transport (48 atoms, 24 bands, 215 irreducible k-points): 6 s on 4 vCPUs (AMD EPYC).", "Together these used 29 vCPU-hours."]}}